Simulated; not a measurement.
{"formula": "Y3NiB7", "space_group": "Cmcm", "property": "Bader charges", "method": {"name": "r²SCAN, with Bader's analysis of the density", "program": "our DFT code", "known_error": "In our tests on over 100 crystals, our DFT code's and VASP's mean charges of an element differed by 0.01 e in the median, and by about 0.3 e at most, in perchlorates, where our DFT code's match a calculation with all the electrons."}, "notes": ["Sites are numbered by element in the order of the structure's list, and are given only where an element's atoms differ by 0.05 e or more.", "A Bader charge is not an oxidation state: in a salt it's usually smaller, and in an alloy it also counts how the atoms share the space.", "Our own script averages the atoms' charges, and gives any maximum of the density on a bond between two like atoms of a non-metal or metalloid to those atoms.", "Electrons between the atoms, as in an electride, count as an atom's unless the density has a maximum there."], "values": {"mean_charges_e": {"Y": 1.61, "Ni": 0.15, "B": -0.71}, "charges_of_unlike_sites_e": {"B1": -0.97, "B2": -0.92, "B3": -0.54, "B4": -0.54}, "mean_basin_volumes_Å3": {"Y": 13.8, "Ni": 10.7, "B": 10.6}}, "structure": {"cell": {"a": 3.428, "b": 15.779, "c": 9.353}, "sites": [["Y", "4c", 0, 0.2432, 0.25], ["Y", "8f", 0, 0.1058, 0.5619], ["Ni", "4c", 0, 0.0553, 0.25], ["B", "4c", 0, 0.4634, 0.25], ["B", "8f", 0, 0.2729, 0.5327], ["B", "8f", 0, 0.3708, 0.6518], ["B", "8f", 0, 0.479, 0.5934]], "relaxed_in": "r²SCAN", "starting_structure": "a calculated one from the Alexandria database"}, "ground_state": {"method": "r²SCAN", "program": "our DFT code", "energy_above_hull_meV_per_atom": 95, "magnetic_order": "none"}, "run_times": {"this_property": ["Our DFT code, r²SCAN single point with Bader charges (22 atoms, 432 k-points): 24 s on 16 vCPUs (Intel Xeon)."]}}